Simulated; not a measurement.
{"material": "amorphous Zr₀.₆Ga₀.₄O₁.₈ on 4H-SiC", "family": "amorphous insulators on GaN and silicon carbide", "design": {"channel": "4H-SiC", "host": "Zr", "guest": "Ga", "share": 0.4, "nitrogen": 0}, "what": "one cell of amorphous Zr₀.₆Ga₀.₄O₁.₈", "formula": "Ga16Zr24O72", "method": "Quenched from the melt with the learned potential PET-MAD, which also gave the vibrations, and relaxed with its cell in r²SCAN (our DFT code). The gap with vibrations is from one snapshot, so its difference from the gap at rest is noisy. A gap is at Γ. It passes over one filled level for every 20 anions, and up to as many empty ones that are spread over fewer than ten atoms. The optical permittivity is from r²SCAN in VASP.", "check_against_measurements": {"summary": "Barriers for holes were compared with 18 photoemission values from three groups, mostly of simple oxides on GaN. A change of insulator within one group's values was 0.63 eV off, against 1.03 eV for predicting no change, but among the metal oxides alone it was hardly better than predicting no change. Barriers for electrons failed the same check (1.6 eV off, no better than no change), and oxynitrides, the interface's own dipole and the other properties are unchecked.", "properties": {"barrier for holes": {"bar": "missed, with an error in a change of 0.63 eV, where 0.5 was allowed and predicting no change gives 1.03", "least_change_taken_as_resolved": "0.65 eV"}}, "failed": {"barrier for electrons": "an error in a change of 1.63 eV, against a bar of 0.50 and 1.60 for predicting no change"}}, "known_limit": "Against 12 measured cases on GaN and SiC, ten of this method's conduction edges were within about 0.8 eV, as often high as low. MgO's was about 3 eV too low, and that of an oxide of Al and Ti 1.5 eV too high. So a change in the barrier for electrons between insulators was no better than predicting none.", "caveats": ["By our own rule, a cell is partly crystallised if its cations' strongest Bragg peak is over half a perfect crystal's. Glassy ones have 0.15 to 0.4 of it, and some lie between.", "The hybrid's gaps of these glasses can miss those of real films by about 2 eV either way. Silica's is 9.9 eV against a measured 8.9 (Afanas'ev and Stesmans, 2000), and MgO's barriers on GaN are 2.3 eV for holes and 0.1 for electrons, against a measured 1.2 and 2.8 (Supardan and colleagues, 2019)."], "quench_ps": 14.4, "partly_crystallised": false, "density_g_cm3": 5.156, "optical_permittivity_zz": 4.089, "gap_ev": {"r2scan": 4.173, "hse06": 5.244, "dielectric_dependent_pbe0": 5.943, "dielectric_dependent_pbe0_with_vibrations": 5.643}, "cations": {"Ga": {"anions_around": 4.438, "median_bond_angstrom": 1.881}, "Zr": {"anions_around": 6.417, "median_bond_angstrom": 2.136}}, "largest_force_left_ev_angstrom": 0.033, "structure_from_learned_potential": {"lattice_angstrom": [[11.262, 0.0, 0.0], [0.0, 11.262, 0.0], [0.0, 0.0, 11.262]], "sites_fractional": [["O", 0.2737, 0.6946, 0.0814], ["O", 0.172, 0.4118, 0.8156], ["O", 0.3918, 0.3763, 0.441], ["O", 0.6346, 0.7139, 0.2652], ["Zr", 0.6503, 0.9625, 0.537], ["Zr", 0.9206, 0.4926, 0.3119], ["Ga", 0.5528, 0.7312, 0.4047], ["Zr", 0.0683, 0.7711, 0.3993], ["O", 0.4107, 0.2976, 0.75], ["O", 0.9878, 0.0905, 0.3141], ["O", 0.5779, 0.1514, 0.83], ["Zr", 0.3257, 0.9237, 0.4101], ["O", 0.8701, 0.2144, 0.4828], ["O", 0.051, 0.6371, 0.2401], ["O", 0.9073, 0.6434, 0.4394], ["Zr", 0.8768, 0.2807, 0.1014], ["Ga", 0.6776, 0.5002, 0.5113], ["O", 0.0468, 0.0189, 0.64], ["O", 0.3001, 0.5708, 0.2702], ["Ga", 0.2899, 0.0174, 0.1412], ["O", 0.0175, 0.3335, 0.2292], ["Ga", 0.1205, 0.2587, 0.8397], ["O", 0.1982, 0.8631, 0.5225], ["Zr", 0.0597, 0.5371, 0.8803], ["O", 0.3837, 0.0341, 0.8101], ["O", 0.6356, 0.4139, 0.7979], ["Zr", 0.9368, 0.8924, 0.7324], ["O", 0.7756, 0.2434, 0.7145], ["O", 0.1323, 0.4664, 0.0492], ["O", 0.0356, 0.2789, 0.6869], ["O", 0.6257, 0.3482, 0.5319], ["O", 0.8742, 0.7239, 0.7666], ["O", 0.0645, 0.884, 0.8576], ["Ga", 0.0078, 0.2384, 0.3785], ["O", 0.5124, 0.936, 0.4061], ["O", 0.822, 0.4452, 0.1385], ["O", 0.5332, 0.8938, 0.6683], ["O", 0.0331, 0.5529, 0.6725], ["O", 0.1571, 0.2422, 0.4451], ["Zr", 0.1736, 0.2932, 0.1124], ["Zr", 0.2279, 0.7885, 0.9267], ["Zr", 0.3461, 0.5473, 0.4495], ["O", 0.0234, 0.2562, 0.977], ["Zr", 0.3192, 0.2204, 0.4086], ["O", 0.6843, 0.9774, 0.1557], ["O", 0.7609, 0.2515, 0.961], ["O", 0.149, 0.1173, 0.1195], ["O", 0.4153, 0.5381, 0.8186], ["Zr", 0.18, 0.6972, 0.6365], ["O", 0.5425, 0.2043, 0.2869], ["Zr", 0.048, 0.0318, 0.9796], ["Ga", 0.0821, 0.4114, 0.5926], ["Zr", 0.9374, 0.7371, 0.1102], ["O", 0.6836, 0.9528, 0.8878], ["O", 0.808, 0.9854, 0.6277], ["O", 0.2625, 0.2674, 0.9597], ["O", 0.2421, 0.4608, 0.597], ["Zr", 0.5818, 0.2636, 0.6857], ["Ga", 0.3179, 0.4343, 0.7405], ["O", 0.6011, 0.1348, 0.5583], ["Zr", 0.2284, 0.0057, 0.685], ["Zr", 0.8556, 0.0169, 0.2324], ["O", 0.2111, 0.9363, 0.0226], ["Ga", 0.5456, 0.9828, 0.8084], ["O", 0.6161, 0.6902, 0.7668], ["O", 0.7932, 0.2152, 0.2436], ["O", 0.1976, 0.8369, 0.2934], ["Zr", 0.7476, 0.6213, 0.8486], ["O", 0.3914, 0.7403, 0.3874], ["O", 0.4308, 0.0933, 0.0804], ["O", 0.4897, 0.3276, 0.0121], ["Zr", 0.4512, 0.7278, 0.7483], ["Ga", 0.3313, 0.7446, 0.2265], ["O", 0.3168, 0.3009, 0.2215], ["O", 0.8817, 0.4767, 0.8671], ["Ga", 0.7681, 0.0845, 0.9258], ["O", 0.7162, 0.0439, 0.3767], ["O", 0.1648, 0.6353, 0.4632], ["O", 0.3554, 0.6597, 0.6078], ["Zr", 0.5439, 0.0199, 0.2351], ["Ga", 0.5204, 0.4551, 0.9136], ["Zr", 0.6989, 0.2315, 0.4014], ["Ga", 0.7842, 0.3506, 0.8348], ["Ga", 0.1808, 0.5799, 0.1545], ["Ga", 0.7888, 0.741, 0.356], ["O", 0.0059, 0.78, 0.5913], ["O", 0.057, 0.6798, 0.9922], ["O", 0.6195, 0.562, 0.9838], ["O", 0.8783, 0.0939, 0.0623], ["Ga", 0.4778, 0.3241, 0.1818], ["O", 0.0046, 0.4107, 0.4495], ["O", 0.5389, 0.5813, 0.4742], ["Zr", 0.9118, 0.1479, 0.6428], ["O", 0.833, 0.6389, 0.2316], ["O", 0.7693, 0.55, 0.6354], ["O", 0.9094, 0.0587, 0.8329], ["O", 0.3196, 0.0703, 0.5383], ["Ga", 0.9031, 0.6378, 0.61], ["O", 0.4041, 0.8929, 0.2005], ["O", 0.3146, 0.0697, 0.3018], ["O", 0.7619, 0.4429, 0.3767], ["O", 0.2628, 0.8384, 0.7354], ["Zr", 0.679, 0.5662, 0.1524], ["O", 0.9065, 0.8472, 0.3103], ["O", 0.969, 0.9075, 0.0966], ["Zr", 0.4101, 0.1782, 0.9199], ["O", 0.6925, 0.7879, 0.4811], ["O", 0.1884, 0.6434, 0.812], ["O", 0.4065, 0.7887, 0.9028], ["O", 0.8003, 0.6907, 0.0092], ["O", 0.5586, 0.4587, 0.2121], ["O", 0.1618, 0.1032, 0.8283]]}, "structure_after_r2scan": {"lattice_angstrom": [[11.281, -0.15, -0.233], [-0.15, 11.639, 0.013], [-0.233, 0.013, 10.938]], "sites_fractional": [["O", 0.2747, 0.6866, 0.0992], ["O", 0.164, 0.4237, 0.8137], ["O", 0.4222, 0.3094, 0.5123], ["O", 0.6249, 0.6877, 0.2621], ["Zr", 0.6496, 0.9545, 0.5411], ["Zr", 0.9224, 0.5067, 0.308], ["Ga", 0.5501, 0.7086, 0.4047], ["Zr", 0.0671, 0.7791, 0.398], ["O", 0.3848, 0.3056, 0.7542], ["O", 0.9943, 0.088, 0.3157], ["O", 0.5437, 0.1622, 0.797], ["Zr", 0.3289, 0.9271, 0.4246], ["O", 0.8785, 0.211, 0.4837], ["O", 0.0485, 0.6462, 0.242], ["O", 0.9077, 0.6537, 0.4331], ["Zr", 0.879, 0.2795, 0.1021], ["Ga", 0.6735, 0.4939, 0.5062], ["O", 0.0528, 0.0209, 0.6397], ["O", 0.2674, 0.5142, 0.2945], ["Ga", 0.2941, 0.0355, 0.1423], ["O", 0.0222, 0.3295, 0.2321], ["Ga", 0.1236, 0.2701, 0.8465], ["O", 0.2019, 0.8643, 0.5317], ["Zr", 0.0564, 0.5403, 0.8858], ["O", 0.3779, 0.0198, 0.8274], ["O", 0.625, 0.3987, 0.7716], ["Zr", 0.9399, 0.8915, 0.7257], ["O", 0.7939, 0.217, 0.7407], ["O", 0.1235, 0.4743, 0.0567], ["O", 0.0397, 0.2817, 0.6867], ["O", 0.662, 0.3384, 0.5261], ["O", 0.8748, 0.7278, 0.7505], ["O", 0.0802, 0.8937, 0.8503], ["Ga", 0.0065, 0.2357, 0.3759], ["O", 0.5099, 0.934, 0.4075], ["O", 0.8282, 0.4395, 0.1494], ["O", 0.5282, 0.8957, 0.6707], ["O", 0.0332, 0.5584, 0.6682], ["O", 0.1523, 0.255, 0.4568], ["Zr", 0.1754, 0.305, 0.1215], ["Zr", 0.2267, 0.7899, 0.9354], ["Zr", 0.3307, 0.5574, 0.4561], ["O", 0.0224, 0.2705, 0.9774], ["Zr", 0.3091, 0.2119, 0.4188], ["O", 0.6893, 0.9674, 0.1505], ["O", 0.7548, 0.2628, 0.962], ["O", 0.1563, 0.1289, 0.1126], ["O", 0.4237, 0.5387, 0.8224], ["Zr", 0.1782, 0.703, 0.6433], ["O", 0.5559, 0.1884, 0.2825], ["Zr", 0.0527, 0.0318, 0.9845], ["Ga", 0.0784, 0.4157, 0.5942], ["Zr", 0.9345, 0.7468, 0.1014], ["O", 0.6846, 0.9864, 0.874], ["O", 0.8163, 0.981, 0.6215], ["O", 0.2618, 0.2934, 0.9696], ["O", 0.2416, 0.4638, 0.5906], ["Zr", 0.543, 0.2682, 0.6492], ["Ga", 0.3113, 0.4444, 0.7482], ["O", 0.608, 0.1262, 0.5527], ["Zr", 0.2275, 0.9979, 0.6985], ["Zr", 0.8601, 0.0148, 0.2258], ["O", 0.2103, 0.9334, 0.0391], ["Ga", 0.5401, 0.0008, 0.8012], ["O", 0.6139, 0.6951, 0.7687], ["O", 0.7991, 0.2069, 0.2456], ["O", 0.2029, 0.8454, 0.2968], ["Zr", 0.7503, 0.6234, 0.8408], ["O", 0.3896, 0.7309, 0.3731], ["O", 0.4261, 0.1203, 0.0843], ["O", 0.4933, 0.3161, 0.9951], ["Zr", 0.4487, 0.7287, 0.7658], ["Ga", 0.3331, 0.779, 0.2168], ["O", 0.3215, 0.2861, 0.2379], ["O", 0.8773, 0.4788, 0.8592], ["Ga", 0.7814, 0.1099, 0.8986], ["O", 0.7178, 0.0311, 0.3752], ["O", 0.165, 0.6472, 0.4629], ["O", 0.3529, 0.6699, 0.6122], ["Zr", 0.5575, 0.0139, 0.2357], ["Ga", 0.5321, 0.4429, 0.9043], ["Zr", 0.7033, 0.2088, 0.4044], ["Ga", 0.7759, 0.3524, 0.8233], ["Ga", 0.1777, 0.58, 0.1714], ["Ga", 0.7825, 0.737, 0.3425], ["O", 0.0125, 0.7835, 0.5882], ["O", 0.0579, 0.6875, 0.9901], ["O", 0.6453, 0.5376, 0.9821], ["O", 0.8859, 0.101, 0.0565], ["Ga", 0.4747, 0.2854, 0.1654], ["O", 0.9901, 0.4192, 0.4505], ["O", 0.5249, 0.5637, 0.4762], ["Zr", 0.9245, 0.1454, 0.6471], ["O", 0.8283, 0.6462, 0.2088], ["O", 0.7648, 0.556, 0.6322], ["O", 0.9257, 0.0519, 0.8325], ["O", 0.3165, 0.0653, 0.5516], ["Ga", 0.9018, 0.6396, 0.6049], ["O", 0.4128, 0.9098, 0.1831], ["O", 0.3085, 0.0631, 0.3128], ["O", 0.7498, 0.4897, 0.3593], ["O", 0.2681, 0.8336, 0.7477], ["Zr", 0.6701, 0.5338, 0.1721], ["O", 0.9032, 0.8461, 0.3046], ["O", 0.9702, 0.9151, 0.0953], ["Zr", 0.3867, 0.186, 0.9004], ["O", 0.6866, 0.785, 0.472], ["O", 0.1928, 0.6433, 0.821], ["O", 0.4045, 0.7782, 0.9259], ["O", 0.8096, 0.7211, 0.9774], ["O", 0.5472, 0.4244, 0.2083], ["O", 0.1862, 0.1233, 0.8358]]}, "run_times": ["r²SCAN and HSE06 on the channel's crystal in our DFT code (8 atoms): 8 s on 16 vCPUs (Intel Xeon).", "melt, quench and vibrations of the glass with PET-MAD, 6 runs (112 atoms): 2,018 to 3,136 s each on 4 vCPUs (AMD EPYC).", "r²SCAN relaxation of the glass in our DFT code, 6 runs (112 atoms): 100 to 1,210 s each on 16 vCPUs (AMD EPYC, Intel Xeon).", "levels of the glass in our DFT code, once with HSE06 and twice with dielectric-dependent PBE0, 6 runs (112 atoms): 332 to 694 s each on 16 vCPUs (AMD EPYC, Intel Xeon).", "melt and quench of the insulator on the channel with PET-MAD, 10 runs (278 atoms): 1,293 to 3,552 s each on 16 vCPUs (AMD EPYC).", "r²SCAN relaxation of the stack in our DFT code, 10 runs (374 atoms): 189 to 308 s each on 16 vCPUs (AMD EPYC, Intel Xeon)."]}